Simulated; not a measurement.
{"formula": "Sc5Ag3", "space_group": "P4/mmm", "property": "magnetic ground state among collinear orders", "method": {"name": "r²SCAN", "program": "dft", "known_error": "On metals with no moment on V to Ni or in an f shell in our tests, it told rightly whether a magnet has a net moment or is an antiferromagnet in 4 of 7, gave moments to 7 of 18 that have no magnetic order, and made weak magnets' moments several times too large. Its competing phases and elements may have used any of our builds. Put on one zero, their energies agreed within 0.13 meV per atom in nine of ten, but about one magnetic run in fifty ended in another state."}, "notes": ["The moments are spins alone, and a site's is that within a sphere whose radius is about 0.4 of its atom's shortest bond.", "A label such as Sc2 counts that element's sites, in the structure's order.", "r²SCAN can give a metal moments that are too large, or that the real one lacks, and can choose the wrong order."], "caution": "Some of these results are doubtful; see the notes after them.", "values": {"magnetic_order": "antiferromagnetic", "kind_of_order_is_decided_in_this_method": false, "net_moment_μB_per_formula_unit": 0.0, "site_moments_μB": {"Sc2": [0.4, -0.4], "Sc3": [0.44, -0.44]}, "list_of_orders": [{"order": "the ground state's order (spins opposed in none of the Sc2–Sc3 pairs at 3.25 Å, none of the Sc3–Sc3 pairs at 3.47 Å and all of the Sc2–Sc2 pairs at 6.96 Å)", "energy_meV_per_magnetic_atom": -3.9}, {"order": "parallel spins", "energy_meV_per_magnetic_atom": 0}, {"order": "spins opposed in none of the Sc2–Sc3 pairs at 3.25 Å, all of the Sc3–Sc3 pairs at 3.47 Å and all of the Sc2–Sc2 pairs at 6.96 Å", "energy_meV_per_magnetic_atom": 7.0}]}, "structure": {"cell": {"a": 3.394, "c": 14.721}, "sites": [["Sc", "1a", 0, 0, 0], ["Sc", "2g", 0, 0, 0.2342], ["Sc", "2h", 0.5, 0.5, 0.3826], ["Ag", "1b", 0, 0, 0.5], ["Ag", "2h", 0.5, 0.5, 0.1202]], "relaxed_in": "r²SCAN", "starting_structure": "a calculated one from the Alexandria database"}, "ground_state": {"method": "r²SCAN", "program": "dft", "energy_above_hull_meV_per_atom": 25}, "notes_on_the_results": {"notes": ["By their coarse meshes of k-points, the list's energies can be several meV off.", "The magnetic order is undecided, since the lowest states are too close to rank with confidence. One of them has a net moment of 2.8 μB per formula unit, and the values are for another. Spins are parallel out to 6.79 Å, and opposed in all of the Sc2–Sc2 pairs at 6.90 Å and in none of the Sc2–Sc3 pairs at 7.52 Å.", "This is the lowest state found from 20 collinear starts. The list's distances and energies, per magnetic atom, are from rougher runs with fewer k-points, on the structure relaxed from parallel spins. With the two compared states relaxed and with the full k-points, this state lies 3.3 meV per magnetic atom below parallel spins. The list leaves out further states, from +8.7 up. The atoms that count as magnetic here are 4/5 of the Sc."]}}